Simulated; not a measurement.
{"material": "amorphous SiO₂/largely crystalline HfO₂ with an oxide layer of 75% Pr and 25% Gd", "family": "dipole layers between amorphous silica and largely crystalline hafnia", "design": {"dopant": "Pr", "codopant": "Gd", "share": 25}, "added_cations_1e14_per_cm2": {"Gd": 1.81, "Pr": 5.44}, "method": "Learned potentials made this structure. NEP89 quenched the two films, and PET-MAD relaxed them, and then, with every mass set to 25 u, melted the middle of the stack at 5000 K, held it at 3200 K for 4.5 ps, cooled it to 1400 K in 9 ps and then to 100 K, and relaxed it. r²SCAN in VASP at 420 eV (PAW, Γ point, dipole correction) then relaxed it for up to 12 steps, towards 0.12 eV/Å. Atoms tagged 0 stayed where the potentials put them, and those tagged 2 moved as one body. A threshold shift is the vacuum step of a blank, which is the same stack with a layer of HfO₂, less this stack's. The learned potential is poor for open 4f shells, so it melted Y in place of Gd, and only the DFT relaxation tells the two apart. There Gd is trivalent, with its 4f electrons held in the core, so their levels are left out of the gap. The learned potential is poor for open 4f shells, so it melted La in place of Pr, and only the DFT relaxation tells the two apart. There Pr is trivalent, with its 4f electrons held in the core, so their levels are left out of the gap. Our DFT code has no PAW file of Eu, Gd or Yb with 4f in the core, so VASP calculated these cells. The undoped ones are our DFT code's.", "check_against_measurements": "This method missed its check: for six elements, differences between mean shifts were 0.32 V off, where 0.25 was allowed and predicting no change gives 0.44. That supports a large change's direction, and not its size. The other quantities are unchecked. Measured with Gd alone, in other stacks: about −0.35 V from a cap of unknown dose, though +0.11 V without the gate's silicon overlayer (Caraveo-Frescas et al., Applied Physics Letters, 2012). No measured shift was compared for Pr.", "limits": "There is no silicon channel, gate metal or fixed charge, and the layer was put at the interface by hand. The potentials have no explicit long-range electrostatics. PET-MAD's energies favour large dipoles more than r²SCAN's do, so it probably exaggerates differences between layers. The slab's free faces can set its gap. The melt's height is fixed by an assumed volume for each oxide, which the added thickness mostly repeats.", "note": "This is one small glass. Its step scatters from glass to glass by 0.6 to 1.2 V, depending on the layer, so only the mean of many is a prediction. A state's shares are of its weight inside VASP's PAW spheres, and another division would give other shares.", "caution": "Some of these results are doubtful; see the notes after them.", "zero_of_the_shifts": "The blank only adds HfO₂ to HfO₂, which should shift nothing, yet its vacuum step lies 0.26 ± 0.05 V from that of the stack with no layer, for an unknown cause. So the zero of these shifts is unsure by about that much, and those from the blank were mostly more negative than the measured ones.", "threshold_shift_of_all_cells_V": {"mean": -0.551, "standard_error": 0.065, "cells": 128, "mean_from_the_stack_with_no_layer": -0.287}, "r2SCAN": {"vacuum_step_hafnia_less_silica_eV": -1.843, "slab_gap_eV": 3.904, "highest_filled_state_shares": {"Si": 0.01, "O": 0.94, "Hf": 0.0, "Gd": 0.01, "Pr": 0.04}, "lowest_empty_state_shares": {"Si": 0.0, "O": 0.15, "Hf": 0.83, "Gd": 0.0, "Pr": 0.02}, "threshold_shift_V": -0.07, "largest_force_left_eV_per_angstrom": 0.118, "dopants": {"Gd": {"effective_coordination_number": 6.38, "oxygen_bond_angstrom": 2.327, "share_of_its_oxygens_on_Si": 0.46, "share_of_its_oxygens_on_Hf": 0.46}, "Pr": {"effective_coordination_number": 5.21, "oxygen_bond_angstrom": 2.39, "share_of_its_oxygens_on_Si": 0.65, "share_of_its_oxygens_on_Hf": 0.31}}, "Si_O_Si_bridges": 39, "oxygens_on_one_Si": 18, "O_O_bonds": 0}, "structure_from_the_learned_potentials": {"cell_angstrom": [10.5, 10.5, 30.0], "elements": "Si Si O O O O Si Si O Si Si Si O O Si O O O O O Si Si Si O Si Si O O Si Si O Si O O O O O Si Si O O O O O O O O O O O Si O Si O O O Si O O O Si O O O O O O O O Si Si O O O O O O O O Hf Hf O Hf Hf O O Hf O O Hf Hf O O O Hf O O O O O O O Hf O O Hf Hf Hf Hf O O Hf Hf O O O Hf Hf O O O O O O Hf O O Hf Hf O O O O Hf O O Hf O O O Hf O Hf O O Gd O O Pr O Pr Pr Gd Pr O Pr O O O O O Pr O O", "tags": "01010001011101111101010101100000111011110001101110110101101000011001101012222211222222211221121212121111111222211221222111212212121221111122111111111111111111111111", "positions_angstrom": [[0.085, 1.847, 6.553], [0.974, 8.131, 9.614], [5.733, 1.923, 9.216], [3.501, 2.263, 12.854], [9.48, 2.924, 5.922], [9.494, 8.159, 6.493], [8.336, 3.964, 6.549], [10.2, 5.494, 14.118], [6.788, 7.422, 6.264], [3.444, 3.46, 11.745], [0.233, 1.07, 13.456], [5.236, 8.788, 13.443], [6.843, 3.628, 5.974], [1.412, 8.92, 10.912], [6.888, 1.175, 10.031], [5.678, 9.968, 14.394], [5.664, 9.343, 11.966], [1.127, 6.208, 14.268], [8.656, 5.58, 6.445], [9.834, 4.388, 15.232], [0.212, 9.227, 6.844], [0.379, 3.69, 11.686], [4.4, 2.756, 8.821], [0.024, 1.85, 14.934], [8.275, 7.118, 6.925], [8.519, 6.894, 10.072], [3.767, 8.129, 13.525], [4.267, 8.167, 5.482], [3.259, 9.254, 6.232], [3.869, 7.798, 8.6], [1.657, 8.867, 6.121], [5.261, 3.991, 6.236], [5.571, 9.157, 17.113], [8.035, 5.5, 10.71], [1.586, 0.277, 13.816], [4.216, 2.88, 5.61], [8.388, 1.539, 9.55], [5.714, 7.568, 16.952], [6.206, 8.785, 10.53], [3.629, 3.075, 10.181], [1.594, 2.156, 6.004], [10.28, 0.24, 6.357], [2.362, 7.375, 9.028], [4.971, 8.004, 9.81], [0.044, 1.005, 18.797], [8.092, 7.309, 8.546], [6.866, 1.668, 11.579], [7.584, 8.001, 10.88], [0.365, 2.231, 12.344], [3.715, 9.208, 7.803], [9.264, 2.853, 15.334], [3.674, 1.307, 15.634], [5.203, 6.975, 6.161], [5.559, 2.521, 20.718], [8.313, 3.641, 8.13], [7.15, 7.202, 16.093], [7.277, 6.57, 14.549], [0.012, 2.103, 8.155], [10.179, 7.155, 10.06], [4.516, 6.73, 7.601], [3.172, 1.799, 6.281], [5.078, 5.465, 5.536], [3.427, 1.845, 7.892], [1.94, 4.179, 11.714], [10.058, 3.538, 10.276], [3.462, 0.288, 5.725], [4.916, 3.97, 7.848], [4.474, 6.743, 16.317], [9.562, 0.058, 13.034], [9.313, 2.744, 9.023], [4.118, 2.336, 14.44], [0.502, 9.185, 8.463], [10.025, 4.751, 12.643], [4.283, 4.32, 22.705], [1.806, 2.565, 24.463], [4.615, 6.07, 24.517], [9.865, 2.562, 24.518], [1.806, 6.067, 24.464], [5.328, 4.236, 18.87], [9.317, 5.974, 18.869], [3.172, 9.567, 22.99], [7.055, 9.568, 24.462], [5.76, 7.816, 24.092], [0.508, 4.312, 24.092], [4.282, 0.818, 22.706], [1.755, 7.817, 22.504], [0.508, 7.813, 24.091], [0.325, 2.641, 20.609], [8.362, 7.928, 18.92], [0.511, 0.813, 24.093], [8.423, 9.566, 22.99], [2.834, 4.346, 18.906], [5.596, 6.066, 20.75], [9.535, 0.814, 22.705], [4.115, 2.623, 19.28], [7.005, 7.813, 22.504], [10.216, 9.33, 17.483], [1.806, 9.565, 24.463], [9.956, 6.698, 17.108], [7.057, 6.068, 24.464], [6.288, 7.499, 13.652], [2.894, 9.618, 20.786], [6.771, 4.291, 20.403], [8.851, 2.517, 16.854], [8.116, 2.588, 20.733], [1.728, 7.878, 20.482], [1.394, 4.361, 20.334], [3.171, 6.069, 22.99], [5.758, 0.816, 24.092], [4.614, 9.566, 24.517], [7.053, 2.565, 24.462], [9.198, 8.456, 16.071], [9.319, 9.802, 19.174], [9.866, 6.064, 24.515], [1.755, 4.316, 22.507], [5.68, 9.429, 20.208], [8.422, 2.563, 22.991], [8.422, 6.064, 22.99], [4.612, 2.569, 24.518], [2.945, 7.527, 18.874], [2.846, 2.579, 20.863], [0.047, 4.276, 18.74], [9.533, 4.312, 22.706], [8.018, 4.392, 18.803], [3.172, 2.568, 22.99], [7.005, 0.815, 22.506], [0.417, 9.468, 20.359], [5.757, 4.317, 24.093], [9.296, 2.653, 18.965], [7.002, 4.318, 22.507], [8.17, 6.039, 20.792], [1.755, 0.818, 22.505], [9.533, 7.815, 22.703], [6.876, 7.776, 20.364], [6.684, 5.124, 14.286], [2.87, 6.027, 20.911], [6.633, 0.762, 20.364], [8.097, 10.02, 15.531], [4.284, 7.818, 22.703], [9.865, 9.564, 24.517], [1.446, 0.92, 20.356], [0.418, 6.346, 20.106], [4.215, 5.907, 19.31], [8.109, 9.6, 20.894], [5.299, 1.08, 18.627], [3.988, 9.67, 18.697], [6.642, 10.114, 9.732], [4.654, 4.494, 12.124], [7.141, 3.991, 12.249], [7.943, 0.786, 18.82], [4.184, 5.711, 14.111], [1.55, 0.548, 16.398], [7.451, 0.55, 13.414], [1.761, 7.258, 16.633], [2.653, 9.247, 16.937], [6.239, 0.79, 16.382], [0.405, 8.626, 15.177], [5.737, 2.163, 14.338], [5.817, 7.075, 18.516], [8.913, 6.668, 14.265], [3.62, 3.807, 14.946], [1.427, 8.628, 13.066], [2.699, 1.086, 18.749], [8.252, 2.558, 14.101]]}, "structure_after_r2SCAN": {"cell_angstrom": [10.5, 10.5, 30.0], "elements": "Si Si O O O O Si Si O Si Si Si O O Si O O O O O Si Si Si O Si Si O O Si Si O Si O O O O O Si Si O O O O O O O O O O O Si O Si O O O Si O O O Si O O O O O O O O Si Si O O O O O O O O Hf Hf O Hf Hf O O Hf O O Hf Hf O O O Hf O O O O O O O Hf O O Hf Hf Hf Hf O O Hf Hf O O O Hf Hf O O O O O O Hf O O Hf Hf O O O O Hf O O Hf O O O Hf O Hf O O Gd O O Pr O Pr Pr Gd Pr O Pr O O O O O Pr O O", "tags": "01010001011101111101010101100000111011110001101110110101101000011001101012222211222222211221121212121111111222211221222111212212121221111122111111111111111111111111", "positions_angstrom": [[0.085, 1.847, 6.553], [0.96, 8.121, 9.613], [5.733, 1.923, 9.216], [3.425, 2.328, 12.833], [9.48, 2.924, 5.922], [9.494, 8.159, 6.493], [8.336, 3.964, 6.549], [10.074, 5.646, 14.064], [6.788, 7.422, 6.264], [3.38, 3.52, 11.717], [0.064, 1.217, 13.478], [5.111, 8.884, 13.394], [6.843, 3.628, 5.974], [1.377, 8.907, 10.922], [6.893, 1.209, 10.034], [5.48, 10.061, 14.372], [5.648, 9.415, 11.946], [0.995, 6.398, 14.246], [8.656, 5.58, 6.445], [9.741, 4.523, 15.179], [0.212, 9.227, 6.844], [0.311, 3.814, 11.667], [4.4, 2.756, 8.821], [-0.216, 1.953, 14.968], [8.275, 7.118, 6.925], [8.504, 6.888, 10.068], [3.633, 8.228, 13.409], [4.267, 8.167, 5.482], [3.259, 9.254, 6.232], [3.869, 7.798, 8.6], [1.657, 8.867, 6.121], [5.261, 3.991, 6.236], [5.342, 9.297, 17.038], [7.989, 5.5, 10.692], [1.432, 0.453, 13.866], [4.216, 2.88, 5.61], [8.403, 1.548, 9.582], [5.463, 7.711, 16.864], [6.209, 8.807, 10.528], [3.624, 3.091, 10.177], [1.594, 2.156, 6.004], [10.28, 0.24, 6.357], [2.362, 7.375, 9.028], [4.972, 8.025, 9.812], [-0.293, 1.189, 18.698], [8.092, 7.309, 8.546], [6.803, 1.784, 11.553], [7.567, 7.994, 10.891], [0.252, 2.401, 12.414], [3.715, 9.208, 7.803], [9.063, 3.032, 15.278], [3.501, 1.489, 15.678], [5.203, 6.975, 6.161], [5.221, 2.707, 20.612], [8.313, 3.641, 8.13], [6.928, 7.309, 16.068], [7.105, 6.641, 14.539], [0.012, 2.103, 8.155], [10.165, 7.136, 10.041], [4.516, 6.73, 7.601], [3.172, 1.799, 6.281], [5.078, 5.465, 5.536], [3.427, 1.845, 7.892], [1.889, 4.253, 11.667], [10.048, 3.59, 10.245], [3.462, 0.288, 5.725], [4.916, 3.97, 7.848], [4.227, 6.887, 16.215], [9.421, 0.192, 13.029], [9.313, 2.744, 9.023], [3.966, 2.464, 14.436], [0.502, 9.185, 8.463], [9.978, 4.923, 12.589], [3.909, 4.511, 22.575], [1.433, 2.756, 24.333], [4.242, 6.261, 24.387], [9.491, 2.754, 24.388], [1.433, 6.258, 24.334], [4.986, 4.423, 18.791], [9.0, 6.152, 18.78], [2.799, 9.758, 22.86], [6.682, 9.76, 24.332], [5.387, 8.007, 23.962], [0.135, 4.503, 23.963], [3.909, 1.009, 22.576], [1.381, 8.009, 22.374], [0.134, 8.004, 23.962], [-0.006, 2.822, 20.492], [8.044, 8.112, 18.808], [0.137, 1.004, 23.963], [8.05, 9.757, 22.86], [2.499, 4.525, 18.816], [5.252, 6.249, 20.654], [9.161, 1.005, 22.575], [3.792, 2.8, 19.184], [6.632, 8.004, 22.375], [10.03, 9.439, 17.458], [1.433, 9.756, 24.333], [9.71, 6.845, 17.062], [6.683, 6.26, 24.334], [6.124, 7.576, 13.638], [2.544, 9.782, 20.675], [6.426, 4.483, 20.286], [8.545, 2.738, 16.775], [7.769, 2.764, 20.62], [1.369, 8.062, 20.362], [1.056, 4.547, 20.219], [2.798, 6.26, 22.86], [5.384, 1.007, 23.962], [4.241, 9.757, 24.387], [6.679, 2.756, 24.332], [8.976, 8.606, 16.041], [9.009, 9.984, 19.051], [9.492, 6.255, 24.385], [1.382, 4.507, 22.377], [5.382, 9.613, 20.114], [8.048, 2.754, 22.861], [8.049, 6.255, 22.86], [4.239, 2.761, 24.388], [2.58, 7.674, 18.761], [2.504, 2.755, 20.748], [-0.29, 4.456, 18.656], [9.159, 4.503, 22.576], [7.688, 4.579, 18.712], [2.799, 2.76, 22.86], [6.631, 1.006, 22.376], [0.08, 9.658, 20.256], [5.384, 4.508, 23.964], [8.964, 2.84, 18.863], [6.629, 4.509, 22.377], [7.819, 6.234, 20.681], [1.382, 1.01, 22.375], [9.16, 8.006, 22.573], [6.547, 7.961, 20.242], [6.485, 5.205, 14.287], [2.522, 6.219, 20.802], [6.314, 0.953, 20.241], [7.896, 10.192, 15.572], [3.91, 8.009, 22.574], [9.491, 9.755, 24.387], [1.104, 1.104, 20.241], [0.073, 6.522, 20.026], [3.877, 6.084, 19.223], [7.794, 9.802, 20.771], [4.991, 1.268, 18.548], [3.685, 9.82, 18.569], [6.679, 10.138, 9.758], [4.579, 4.574, 12.099], [6.992, 4.075, 12.226], [7.622, 0.966, 18.692], [4.072, 5.842, 14.022], [1.355, 0.748, 16.368], [7.281, 0.658, 13.41], [1.501, 7.405, 16.527], [2.43, 9.387, 16.771], [6.01, 0.927, 16.366], [0.122, 8.749, 15.092], [5.591, 2.252, 14.382], [5.491, 7.24, 18.445], [8.732, 6.748, 14.238], [3.435, 3.945, 14.856], [1.364, 8.819, 13.09], [2.37, 1.261, 18.647], [8.105, 2.756, 14.005]]}, "notes_on_the_results": {"known_limit": "Where our DFT code holds a lanthanide's 4f shell in the core, it uses pslibrary's PAW files with an added f projector. That projector was set by agreement with VASP, so a repeat in VASP isn't wholly independent. "}, "run_times": ["melt and quench of 2 cells with the learned potential PET-MAD, 64 runs (164 atoms): 1,934 to 5,823 s each on 4 vCPUs (AMD EPYC, Intel Xeon).", "r²SCAN relaxation in VASP, 128 runs (164 atoms): 898 to 4,539 s each on 16 vCPUs (AMD EPYC, Intel Xeon).", "HSE06 single point in VASP, 4 runs (164 atoms): 1,324 to 2,390 s each on 16 vCPUs (AMD EPYC, Intel Xeon)."]}